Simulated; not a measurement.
{"formula": "Cu2BeSnSe4", "space_group": "I-4", "property": "spin–orbit splittings at the band edges", "method": {"name": "r²SCAN with spin–orbit coupling", "program": "dft", "known_error": "In our tests on 11 semiconductors with no atom heavier than tellurium, r²SCAN's split-off energies were typically 5% under the measured ones (in Carrier and Wei, arXiv:cond-mat/0403409), while its gaps are usually too narrow, and its spin splittings have had only one test against measurement (Sakano et al., arXiv:1205.3005)."}, "notes": ["The bands, and so the gap, were made self-consistent with spin–orbit coupling, with no atom moved.", "The remaining notes are on the crystal's structure and ground state.", "r²SCAN puts Cu's and Ag's filled d levels too high, so such a compound's gap is typically 0.6 to 1.1 eV too narrow, and can close."], "caution": "Some of these results are doubtful; see the notes after them.", "values": {"r²SCAN_gap_without_the_coupling_eV": 0.48, "r²SCAN_gap_with_the_coupling_eV": 0.45, "valence_top_at": "Γ", "conduction_bottom_at": "Γ", "valence_split_off_energy_eV": 0.14, "valence_spin_splitting_meV": 3, "valence_spin_splitting_coefficient_α_eV_Å": 0.13, "conduction_spin_splitting_meV": 0, "conduction_spin_splitting_coefficient_α_eV_Å": "under 0.05"}, "structure": {"cell": {"a": 5.595, "c": 11.013}, "sites": [["Cu", "2a", 0, 0, 0], ["Cu", "2c", 0, 0.5, 0.25], ["Be", "2b", 0, 0, 0.5], ["Sn", "2d", 0, 0.5, 0.75], ["Se", "8g", 0.224, 0.2506, 0.3871]], "relaxed_in": "r²SCAN", "starting_structure": "a calculated one, made by putting other elements into a structure from the Materials Project or the Crystallography Open Database and relaxing it with the learned potential PET-OMat"}, "ground_state": {"method": "r²SCAN", "program": "dft", "energy_above_hull_meV_per_atom": 18, "magnetic_order": "none"}, "notes_on_the_results": {"notes": ["r²SCAN's gap with the coupling, 0.45 eV, is well under HSE06's with spin–orbit coupling, 1.12, which can make the spin splittings many times too large.", "Without the coupling, the valence edge at Γ has three levels within 28 meV. With it, the second pair of levels there lies 15 meV lower than the first, and the third 151 meV lower. That fits one threefold level which the crystal field has split, with a split-off energy of 142 meV, though the levels' orbitals weren't examined.", "Without the coupling, the conduction edge isn't a threefold level that lies clear of the other bands, so it gets no split-off energy.", "Spins at the valence edge: the band's two branches lie 3.4 meV apart. The edge lies 0.012 Å⁻¹ from Γ, where time reversal makes them meet, and under 1 meV higher than the band there. Near Γ they part by 2αk, with a linear coefficient α of 0.13 eV Å across [0 0 1] and next to nothing along it. The spins turn the opposite way to k as k goes round the point, in Dresselhaus's pattern. Their component along any one axis makes up at most 50% of their squared length, with each direction of k weighted by its splitting squared.", "Spins at the conduction edge: the band's two branches lie within 1 meV of each other. Near Γ they have no splitting that is linear in k, or one with a coefficient under 0.05 eV Å."]}, "run_times": {"this_property": ["r²SCAN+SOC single point with band energies (8 atoms, 5×5×5 k-mesh, with a search for the band edges): 2.0 min on 16 vCPUs (AMD EPYC)."]}}